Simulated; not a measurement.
{"formula": "MgTe", "space_group": "P6_3mc", "property": "an error bar on a formation energy", "method": {"name": "BEEF-vdW's ensemble, starting from the crystal as relaxed in r²SCAN+rVV10", "program": "VASP 6.6.1", "settings": {"compare": "elements"}, "run_in": "BEEF-vdW", "as_run": ["Energies in BEEF-vdW, by VASP. Each spread is one standard deviation over its ensemble of functionals, with the structures and densities held.", "The crystal was relaxed again in BEEF-vdW, and its volume grew by 5.0%."], "by_quantity": ["formation energy: BEEF-vdW, with its ensemble's spread"], "in_general": "The crystal, its elements and competing phases are relaxed in BEEF-vdW, a trained functional with an ensemble of variants (Wellendorff et al., 2012). Of our 124 nonmagnetic compounds, 65% had a measured enthalpy within one spread. BEEF-vdW's formation enthalpies were 0.18 eV per atom too shallow for insulators, 0.12 for carbides, nitrides and borides, and about right for intermetallics. The spread misses errors that all variants share, as in NiO. VASP gives the energies, their parts, forces and stresses, and ASE makes the ensemble's members from the parts. Our own scripts step the structures to their minima, take differences between phases, and work out the members' spread and shares."}, "notes": ["Energies in BEEF-vdW, by VASP. Each spread is one standard deviation over its ensemble of functionals, with the structures and densities held.", "It wasn't set against any competing phase."], "values": {"formation_energy_in_BEEF-vdW_in_eV_per_atom": -0.895, "spread_of_the_formation_energy_over_BEEF-vdW's_ensemble_in_eV_per_atom": 0.13}, "structure": {"cell": {"a": 4.559, "c": 7.426}, "sites": [["Mg", "2b", "1/3", "2/3", 0], ["Te", "2b", "1/3", "2/3", 0.3762]], "relaxed_in": "r²SCAN+rVV10", "starting_structure": "a measured one from the Crystallography Open Database"}, "notes_on_the_results": {"notes": ["The crystal was relaxed again in BEEF-vdW, and its volume grew by 5.0%.", "Formation energy: −0.895 eV per atom, with a spread of 0.130, from hcp Mg (space group P6_3/mmc) and trigonal Te (space group P3_121)."], "on_the_method": {"uncertainty_of_the_calculation": {"formation energy": "0.13 eV per atom"}}}, "run_times": {"this_calculation": ["VASP, BEEF-vdW single point (4 atoms, 48 k-points, light settings): 16 s on 16 vCPUs (AMD EPYC).", "The learned potential PET-OMat, finite-difference Hessian to precondition DFT's relaxation, 3 runs (4 atoms): 9 to 10 s each on 4 vCPUs (Intel Xeon), summing to 28 s.", "VASP, BEEF-vdW relaxation, 3 runs (4 atoms, 3 steps): from 33 s (48 k-points) to 76 s (196 k-points) on 16 vCPUs, summing to 2.7 min.", "VASP, BEEF-vdW single point with its error ensemble, 3 runs: from 13 s (3 atoms, 240 k-points) to 33 s (4 atoms, 196 k-points) on 16 vCPUs (AMD EPYC), summing to 72 s.", "Together these used 69 vCPU-minutes."]}}